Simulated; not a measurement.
{"material": "NbPd₃ on InGaP₂(001)", "family": "metallic compounds on III–V and II–VI semiconductors", "design": {"semiconductor": "InGaP2", "face": "(001)", "contact": "NbPd3"}, "name": "NbPd₃ on InGaP₂(001)", "semiconductor": "InGaP2", "semiconductor_face": "(001)", "contact": "NbPd3", "contact_structure": "relaxed from COD 1538101", "contact_space_group": "I4/mmm", "spin": "none, so any magnetic order is left out", "terminating_element": null, "segregated_element": null, "method": "Periodic cells of alternating semiconductor and contact, each with two interfaces and its own orientation of the contact, which takes the strain. The learned potential PET-MAD chose each cell's endings and arrangement. Our DFT code then relaxed all but the semiconductor's middle in r²SCAN (PAW, 480 eV). A barrier joins r²SCAN's Fermi level to the bulk's HSE06 band edges through the electrostatic potential in that middle, with spin–orbit coupling in the valence edge. It and the interface energy are means of the cell's two interfaces. The interface energy is against the bulk semiconductor and the strained contact, whose strain energy is the learned potential's, at the chemical potentials given, which are in the middle of any range that is left free, and against the pure element for any added atoms. That with no reservoir has each cell at the potentials that favour it least, of those that the two crystals allow with the difference between the two mixed elements held as given. A relaxation has settled once its forces are under 0.12 eV/Å and the next step promises under 0.03 eV, or once they are under 0.35 eV/Å and two steps have gained under 0.03 eV.", "check_against_measurements": {"summary": "This method failed its comparison with measurements on such contacts. Against 47 published barriers of cleanly laid contacts on III–V crystals, nearly all pure metals and two on an antimony-covered face, it was 0.30 eV off (root mean square), and 0.19 eV too low on average. The difference between two contacts on one crystal was 0.22 eV off, which is worse than the 0.17 eV of predicting none, though the difference between two semiconductors under one metal did beat that. These compounds, the ordered alloys and interface energies are unchecked. So these values are this method's, and aren't known to be a real contact's.", "properties": {}}, "notes": ["every interface is clean and at 0 K; the search lets the outer 3 to 4 Å of each crystal mix, which for a reactive metal can take up most or all of the contact, as that may be only 11 Å thick", "the search is short and can miss the lowest arrangement, and the barriers have no image lowering or band bending", "the k-mesh is shifted to leave out the zone's centre, so states at a band's very edge aren't sampled; a negative barrier means that the Fermi level lies in the band, and its size is rough", "VASP supplied the band edges' small steps from the k-mesh to the true extrema, and the spin–orbit shift", "the two mixed elements' chemical potentials differ as the energies of formation of InP and GaP do, or as nearly as the contact allows", "InGaP₂ is an ordered crystal, which stands for the alloy with equal parts"], "caution": "Some of these results are doubtful; see the notes after them.", "electron_barrier_eV": 0.77, "hole_barrier_eV": 0.96, "hse06_band_gap_eV": 1.73, "interface_energy_J_per_m2": 0.33, "interface_energy_with_no_reservoir_J_per_m2": 0.71, "values_are": "means over the cells", "cells_without_a_result": 0, "barrier_standard_error_eV": 0.12, "barrier_standard_error_is": "from these cells' scatter", "chemical_potentials_against_the_elements_eV": {"In": -0.35, "Ga": -0.64, "P": -0.35, "Nb": -0.89, "Pd": -0.3}, "cells": [{"contact_face": "(100)", "contact_strains_percent": [2.6, -0.3], "area_angstrom2": 64.1, "formula": "Ga16In17Nb12P36Pd43", "electron_barrier_eV": 0.56, "hole_barrier_eV": 1.17, "interface_energy_J_per_m2": 0.28, "rough_electron_barriers_at_the_semiconductors_upper_and_lower_faces_from_the_field_in_its_middle_eV": [0.72, 0.4], "k_mesh": [4, 4, 1], "largest_force_eV_per_angstrom": 0.077, "relaxation_settled": true, "thickest_mixed_layer_angstrom": 0.3, "contact_atoms": 55, "contact_atoms_over_3.6_angstrom_from_the_semiconductors": 29, "structure_from_the_learned_potential": {"lattice_angstrom": [[8.004, 0.0, 0.0], [0.0, 8.004, 0.0], [-2.0, 1.98, 37.486]], "species": ["Nb", "Nb", "Pd", "Pd", "Pd", "Pd", "Pd", "Pd", "Nb", "Pd", "Pd", "Pd", "Pd", "Pd", "Pd", "Pd", "P", "P", "P", "P", "In", "In", "In", "In", "P", "P", "P", "P", "Ga", "Ga", "Ga", "Ga", "P", "P", "P", "P", "In", "In", "In", "In", "P", "P", "P", "P", "Ga", "Ga", "Ga", "Ga", "P", "P", "P", "P", "In", "In", "In", "In", "P", "P", "P", "P", "Ga", "Ga", "Ga", "Ga", "P", "P", "P", "P", "In", "In", "In", "In", "P", "P", "P", "P", "Ga", "Ga", "Ga", "Ga", "P", "P", "P", "P", "Pd", "Pd", "Pd", "Pd", "Pd", "Pd", "Nb", "In", "Nb", "Nb", "Pd", "Pd", "Pd", "Pd", "Pd", "Pd", "Pd", "Pd", "Nb", "Nb", "Pd", "Pd", "Pd", "Pd", "Pd", "Pd", "Nb", "Nb", "Pd", "Pd", "Pd", "Pd", "Pd", "Pd", "Nb", "Nb", "Pd", "Pd", "Pd", "Pd"], "cartesian_positions_angstrom": [[3.996, 6.0, -14.862], [0.005, 6.0, -14.861], [6.006, 4.046, -14.852], [6.006, 7.957, -14.85], [2.003, 8.012, -14.843], [2.003, 3.991, -14.843], [4.049, 1.999, -14.842], [7.957, 1.999, -14.843], [6.009, 2.001, -12.994], [2.006, 6.003, -12.941], [6.002, 6.002, -12.908], [4.007, 7.998, -12.871], [4.006, 4.004, -12.871], [8.0, 7.993, -12.868], [8.001, 4.006, -12.869], [2.001, 2.001, -12.811], [2.001, 4.024, -11.598], [2.002, 7.984, -11.6], [6.002, 7.995, -11.511], [6.003, 4.014, -11.512], [2.004, 2.004, -9.923], [2.003, 6.006, -9.895], [6.007, 2.005, -9.849], [6.004, 6.008, -9.825], [3.993, 2.006, -8.344], [0.016, 2.006, -8.344], [0.018, 6.008, -8.325], [3.988, 6.009, -8.323], [0.007, 0.011, -7.018], [0.006, 4.003, -7.018], [4.001, 8.016, -7.017], [4.001, 4.003, -7.018], [6.006, 0.002, -5.731], [6.006, 4.0, -5.732], [2.004, 8.005, -5.726], [2.004, 4.001, -5.726], [6.003, 6.003, -4.164], [6.003, 2.001, -4.164], [2.001, 6.003, -4.164], [2.001, 2.001, -4.164], [8.004, 6.003, -2.616], [0.0, 2.001, -2.616], [4.002, 6.003, -2.616], [4.002, 2.001, -2.616], [0.0, 0.0, -1.308], [0.0, 4.002, -1.308], [4.002, 8.004, -1.308], [4.002, 4.002, -1.308], [6.003, 0.0, 0.0], [6.003, 4.002, 0.0], [2.001, 8.004, 0.0], [2.001, 4.002, 0.0], [6.003, 6.003, 1.549], [6.003, 2.001, 1.549], [2.001, 6.003, 1.549], [2.001, 2.001, 1.549], [8.004, 6.003, 3.098], [0.0, 2.001, 3.098], [4.002, 6.003, 3.098], [4.002, 2.001, 3.098], [0.0, 0.0, 4.406], [0.0, 4.002, 4.406], [4.002, 8.004, 4.406], [4.002, 4.002, 4.406], [5.999, -0.006, 5.704], [6.002, 3.996, 5.726], [2.006, 7.998, 5.704], [2.003, 3.996, 5.726], [2.003, 6.013, 7.257], [5.997, 6.014, 7.257], [2.003, 1.98, 7.257], [5.998, 1.981, 7.257], [-0.002, 1.938, 8.798], [-0.003, 6.041, 8.798], [4.001, 1.955, 8.829], [4.0, 6.025, 8.829], [0.002, 3.989, 9.952], [4.003, 3.99, 10.02], [-0.002, 7.991, 10.196], [4.0, 7.991, 10.208], [6.081, 3.982, 11.381], [1.927, 3.984, 11.38], [2.003, 7.99, 11.616], [5.993, 7.989, 11.616], [6.023, 5.954, 12.917], [6.021, 2.013, 12.918], [1.978, 5.955, 12.918], [1.979, 2.014, 12.919], [-0.004, 7.984, 12.981], [3.998, 7.985, 12.993], [0.002, 3.984, 12.998], [4.003, 3.986, 13.203], [6.016, 7.984, 14.908], [1.988, 7.984, 14.908], [0.001, 1.994, 14.917], [0.001, 5.973, 14.919], [6.056, 3.984, 14.998], [1.95, 3.984, 14.998], [4.003, 1.934, 14.997], [4.002, 6.032, 14.997], [-0.002, 7.986, 16.853], [4.001, 7.985, 16.894], [0.001, 3.982, 16.857], [4.002, 3.981, 16.868], [1.993, 6.006, 16.877], [6.014, 6.006, 16.876], [1.993, 1.96, 16.876], [6.015, 1.96, 16.876], [6.007, 3.983, 18.798], [1.998, 3.983, 18.798], [6.004, 7.983, 18.788], [2.003, 7.983, 18.788], [0.003, 1.978, 18.8], [4.005, 2.006, 18.795], [0.003, 5.988, 18.8], [4.005, 5.959, 18.795], [4.004, 7.984, 20.688], [0.001, 7.984, 20.742], [4.003, 3.981, 20.77], [0.002, 3.981, 20.693], [6.011, 6.0, 20.722], [2.0, 6.0, 20.722], [6.011, 1.962, 20.722], [2.001, 1.962, 20.722]]}, "structure_relaxed_in_r2scan": {"lattice_angstrom": [[8.004, 0.0, 0.0], [0.0, 8.004, 0.0], [-2.001, 1.984, 37.475]], "species": ["Nb", "Nb", "Pd", "Pd", "Pd", "Pd", "Pd", "Pd", "Nb", "Pd", "Pd", "Pd", "Pd", "Pd", "Pd", "Pd", "P", "P", "P", "P", "In", "In", "In", "In", "P", "P", "P", "P", "Ga", "Ga", "Ga", "Ga", "P", "P", "P", "P", "In", "In", "In", "In", "P", "P", "P", "P", "Ga", "Ga", "Ga", "Ga", "P", "P", "P", "P", "In", "In", "In", "In", "P", "P", "P", "P", "Ga", "Ga", "Ga", "Ga", "P", "P", "P", "P", "In", "In", "In", "In", "P", "P", "P", "P", "Ga", "Ga", "Ga", "Ga", "P", "P", "P", "P", "Pd", "Pd", "Pd", "Pd", "Pd", "Pd", "Nb", "In", "Nb", "Nb", "Pd", "Pd", "Pd", "Pd", "Pd", "Pd", "Pd", "Pd", "Nb", "Nb", "Pd", "Pd", "Pd", "Pd", "Pd", "Pd", "Nb", "Nb", "Pd", "Pd", "Pd", "Pd", "Pd", "Pd", "Nb", "Nb", "Pd", "Pd", "Pd", "Pd"], "cartesian_positions_angstrom": [[3.98, 6.002, -14.858], [0.025, 6.002, -14.859], [6.004, 4.042, -14.863], [6.004, 7.962, -14.863], [2.002, 8.004, -14.847], [2.002, 4.001, -14.846], [4.048, 2.0, -14.84], [7.959, 2.0, -14.842], [6.006, 2.0, -13.036], [2.002, 6.002, -12.935], [6.004, 6.002, -12.945], [4.016, 7.983, -12.861], [4.016, 4.021, -12.861], [7.991, 7.983, -12.86], [7.991, 4.021, -12.861], [2.001, 2.0, -12.78], [2.002, 4.032, -11.588], [2.002, 7.974, -11.588], [6.003, 7.977, -11.49], [6.004, 4.029, -11.49], [2.002, 2.002, -9.958], [2.002, 6.004, -9.92], [6.004, 2.002, -9.865], [6.004, 6.004, -9.827], [3.978, 2.002, -8.361], [0.025, 2.002, -8.361], [0.023, 6.004, -8.332], [3.98, 6.004, -8.333], [0.006, 0.006, -7.034], [0.006, 3.999, -7.034], [3.998, 8.01, -7.034], [3.998, 3.999, -7.034], [6.004, 0.003, -5.723], [6.004, 3.999, -5.723], [2.002, 8.006, -5.717], [2.002, 4.0, -5.717], [6.003, 6.003, -4.164], [6.003, 2.001, -4.164], [2.001, 6.003, -4.164], [2.001, 2.001, -4.164], [8.004, 6.003, -2.616], [0.0, 2.001, -2.616], [4.002, 6.003, -2.616], [4.002, 2.001, -2.616], [0.0, 0.0, -1.308], [0.0, 4.002, -1.308], [4.002, 8.004, -1.308], [4.002, 4.002, -1.308], [6.003, 0.0, 0.0], [6.003, 4.002, 0.0], [2.001, 8.004, 0.0], [2.001, 4.002, 0.0], [6.003, 6.003, 1.549], [6.003, 2.001, 1.549], [2.001, 6.003, 1.549], [2.001, 2.001, 1.549], [8.004, 6.003, 3.098], [0.0, 2.001, 3.098], [4.002, 6.003, 3.098], [4.002, 2.001, 3.098], [0.0, 0.0, 4.406], [0.0, 4.002, 4.406], [4.002, 8.004, 4.406], [4.002, 4.002, 4.406], [5.999, -0.004, 5.704], [6.002, 3.998, 5.726], [2.005, 8.0, 5.704], [2.002, 3.998, 5.726], [2.002, 6.012, 7.273], [6.001, 6.012, 7.273], [2.003, 1.981, 7.272], [6.001, 1.981, 7.273], [-0.0, 1.938, 8.815], [-0.0, 6.046, 8.815], [4.002, 1.952, 8.831], [4.002, 6.031, 8.831], [0.0, 3.991, 9.978], [4.002, 3.991, 10.03], [-0.0, 7.993, 10.231], [4.001, 7.993, 10.226], [6.062, 3.988, 11.384], [1.943, 3.988, 11.384], [2.003, 7.989, 11.634], [6.0, 7.989, 11.633], [6.029, 5.949, 12.911], [6.03, 2.024, 12.911], [1.976, 5.949, 12.912], [1.975, 2.025, 12.911], [-0.0, 7.988, 12.988], [4.002, 7.988, 12.972], [-0.0, 3.986, 13.078], [4.003, 3.986, 13.251], [6.002, 7.988, 14.922], [2.003, 7.988, 14.922], [0.001, 2.004, 14.92], [0.001, 5.967, 14.92], [6.056, 3.985, 15.018], [1.95, 3.985, 15.018], [4.003, 1.923, 14.995], [4.003, 6.047, 14.995], [0.001, 7.987, 16.852], [4.003, 7.987, 16.908], [0.001, 3.985, 16.872], [4.004, 3.985, 16.849], [1.991, 6.012, 16.871], [6.015, 6.012, 16.872], [1.991, 1.958, 16.871], [6.015, 1.958, 16.872], [6.02, 3.984, 18.797], [1.986, 3.984, 18.798], [6.007, 7.986, 18.777], [1.999, 7.986, 18.777], [0.001, 1.982, 18.791], [4.003, 2.017, 18.783], [0.001, 5.987, 18.791], [4.003, 5.952, 18.783], [4.003, 7.986, 20.67], [0.001, 7.986, 20.728], [4.003, 3.984, 20.74], [0.002, 3.984, 20.686], [6.004, 6.008, 20.71], [2.003, 6.008, 20.711], [6.004, 1.96, 20.71], [2.003, 1.96, 20.711]]}}, {"contact_face": "(001)", "contact_strains_percent": [2.6, 2.6], "area_angstrom2": 64.1, "formula": "Ga16In20Nb12P36Pd45", "electron_barrier_eV": 0.76, "hole_barrier_eV": 0.97, "interface_energy_J_per_m2": 0.24, "rough_electron_barriers_at_the_semiconductors_upper_and_lower_faces_from_the_field_in_its_middle_eV": [0.98, 0.54], "k_mesh": [4, 4, 1], "largest_force_eV_per_angstrom": 0.052, "relaxation_settled": true, "thickest_mixed_layer_angstrom": 0.3, "contact_atoms": 57, "contact_atoms_over_3.6_angstrom_from_the_semiconductors": 36, "structure_from_the_learned_potential": {"lattice_angstrom": [[8.004, 0.0, 0.0], [0.0, 8.004, 0.0], [3.994, 1.98, 39.644]], "species": ["Nb", "Nb", "Nb", "Nb", "Pd", "Pd", "Pd", "Pd", "Pd", "Pd", "Pd", "Pd", "Pd", "Pd", "Pd", "Pd", "P", "P", "P", "P", "In", "In", "In", "In", "P", "P", "P", "P", "Ga", "Ga", "Ga", "Ga", "P", "P", "P", "P", "In", "In", "In", "In", "P", "P", "P", "P", "Ga", "Ga", "Ga", "Ga", "P", "P", "P", "P", "In", "In", "In", "In", "P", "P", "P", "P", "Ga", "Ga", "Ga", "Ga", "P", "P", "P", "P", "In", "In", "In", "In", "P", "P", "P", "P", "Ga", "Ga", "Ga", "Ga", "P", "P", "P", "P", "Pd", "In", "In", "In", "In", "Pd", "Pd", "Pd", "Pd", "Pd", "Pd", "Pd", "Pd", "Nb", "Nb", "Nb", "Nb", "Pd", "Pd", "Pd", "Pd", "Pd", "Pd", "Pd", "Pd", "Pd", "Pd", "Pd", "Pd", "Pd", "Pd", "Pd", "Pd", "Nb", "Nb", "Nb", "Nb", "Pd", "Pd", "Pd", "Pd", "Pd", "Pd", "Pd", "Pd"], "cartesian_positions_angstrom": [[0.006, 6.001, -14.935], [4.008, 2.0, -14.935], [4.008, 6.002, -14.935], [0.006, 2.0, -14.935], [2.01, 8.001, -14.839], [6.011, 8.002, -14.839], [2.009, 4.0, -14.839], [6.011, 3.999, -14.839], [6.013, 6.001, -12.995], [2.012, 6.001, -12.995], [2.011, 1.999, -12.995], [6.015, 1.999, -12.994], [0.009, 8.0, -12.898], [0.009, 3.999, -12.898], [4.011, 3.998, -12.898], [4.011, 8.001, -12.897], [6.012, 8.004, -11.558], [2.01, 8.004, -11.558], [2.01, 4.002, -11.558], [6.012, 4.003, -11.558], [6.002, 2.003, -9.886], [2.0, 2.003, -9.886], [2.0, 6.005, -9.886], [6.002, 6.005, -9.885], [4.002, 6.008, -8.332], [4.003, 2.006, -8.332], [0.0, 6.008, -8.331], [0.0, 2.006, -8.331], [0.003, 0.006, -7.019], [0.003, 4.008, -7.019], [4.005, 8.01, -7.02], [4.005, 4.008, -7.02], [6.006, -0.0, -5.726], [6.006, 4.002, -5.726], [2.004, 8.004, -5.726], [2.004, 4.002, -5.726], [6.003, 6.003, -4.164], [6.003, 2.001, -4.164], [2.001, 6.003, -4.164], [2.001, 2.001, -4.164], [8.004, 6.003, -2.616], [0.0, 2.001, -2.616], [4.002, 6.003, -2.616], [4.002, 2.001, -2.616], [0.0, 0.0, -1.308], [0.0, 4.002, -1.308], [4.002, 8.004, -1.308], [4.002, 4.002, -1.308], [6.003, 0.0, 0.0], [6.003, 4.002, 0.0], [2.001, 8.004, 0.0], [2.001, 4.002, 0.0], [6.003, 6.003, 1.549], [6.003, 2.001, 1.549], [2.001, 6.003, 1.549], [2.001, 2.001, 1.549], [8.004, 6.003, 3.098], [0.0, 2.001, 3.098], [4.002, 6.003, 3.098], [4.002, 2.001, 3.098], [0.0, 0.0, 4.406], [0.0, 4.002, 4.406], [4.002, 8.004, 4.406], [4.002, 4.002, 4.406], [6.003, -0.005, 5.708], [6.002, 3.996, 5.712], [2.002, 7.999, 5.708], [2.003, 3.996, 5.712], [2.007, 6.0, 7.259], [5.992, 6.0, 7.26], [5.992, 1.994, 7.26], [2.007, 1.994, 7.26], [8.002, 6.01, 8.801], [8.002, 1.972, 8.801], [3.999, 6.004, 8.818], [3.999, 1.98, 8.819], [0.0, 3.99, 10.063], [4.0, 3.993, 10.094], [0.001, 7.993, 10.14], [4.003, 7.994, 10.144], [6.031, 3.984, 11.413], [1.97, 3.987, 11.416], [1.999, 7.987, 11.449], [6.008, 7.986, 11.45], [4.005, 3.98, 12.878], [1.934, 6.0, 13.066], [1.938, 1.971, 13.066], [6.069, 5.997, 13.067], [6.065, 1.969, 13.066], [4.002, 6.013, 15.01], [4.003, 1.952, 15.011], [0.0, 1.988, 15.019], [0.0, 5.978, 15.021], [2.014, 3.985, 15.047], [6.022, 7.986, 15.055], [5.99, 3.985, 15.052], [1.981, 7.987, 15.056], [3.999, 3.987, 16.895], [4.002, 7.986, 16.905], [0.0, 3.984, 16.912], [8.001, 7.989, 16.915], [1.997, 1.986, 16.904], [6.005, 1.984, 16.904], [1.998, 5.981, 16.904], [6.004, 5.982, 16.905], [4.004, 5.982, 18.885], [4.003, 1.985, 18.884], [0.002, 5.984, 18.885], [0.002, 1.982, 18.886], [6.003, 7.985, 18.887], [6.002, 3.983, 18.888], [2.002, 7.985, 18.886], [2.004, 3.983, 18.889], [4.001, 7.984, 20.842], [4.002, 3.982, 20.845], [-0.0, 7.984, 20.844], [-0.001, 3.982, 20.843], [2.002, 1.983, 20.839], [2.001, 5.984, 20.839], [6.001, 1.983, 20.839], [6.002, 5.983, 20.839], [2.003, 7.982, 22.807], [2.002, 3.98, 22.808], [6.004, 7.982, 22.807], [6.005, 3.98, 22.808], [4.003, 1.979, 22.814], [4.003, 5.982, 22.814], [0.001, 1.979, 22.813], [0.001, 5.981, 22.814]]}, "structure_relaxed_in_r2scan": {"lattice_angstrom": [[8.004, 0.0, 0.0], [0.0, 8.004, 0.0], [3.996, 1.984, 39.578]], "species": ["Nb", "Nb", "Nb", "Nb", "Pd", "Pd", "Pd", "Pd", "Pd", "Pd", "Pd", "Pd", "Pd", "Pd", "Pd", "Pd", "P", "P", "P", "P", "In", "In", "In", "In", "P", "P", "P", "P", "Ga", "Ga", "Ga", "Ga", "P", "P", "P", "P", "In", "In", "In", "In", "P", "P", "P", "P", "Ga", "Ga", "Ga", "Ga", "P", "P", "P", "P", "In", "In", "In", "In", "P", "P", "P", "P", "Ga", "Ga", "Ga", "Ga", "P", "P", "P", "P", "In", "In", "In", "In", "P", "P", "P", "P", "Ga", "Ga", "Ga", "Ga", "P", "P", "P", "P", "Pd", "In", "In", "In", "In", "Pd", "Pd", "Pd", "Pd", "Pd", "Pd", "Pd", "Pd", "Nb", "Nb", "Nb", "Nb", "Pd", "Pd", "Pd", "Pd", "Pd", "Pd", "Pd", "Pd", "Pd", "Pd", "Pd", "Pd", "Pd", "Pd", "Pd", "Pd", "Nb", "Nb", "Nb", "Nb", "Pd", "Pd", "Pd", "Pd", "Pd", "Pd", "Pd", "Pd"], "cartesian_positions_angstrom": [[0.006, 6.002, -14.9], [4.008, 2.0, -14.9], [4.008, 6.002, -14.899], [0.006, 2.0, -14.899], [2.007, 8.002, -14.807], [6.009, 8.003, -14.807], [2.007, 4.0, -14.807], [6.009, 4.0, -14.807], [6.009, 6.002, -12.969], [2.008, 6.002, -12.969], [2.007, 2.0, -12.969], [6.01, 2.0, -12.969], [0.006, 8.002, -12.858], [0.006, 4.001, -12.858], [4.008, 4.0, -12.858], [4.008, 8.003, -12.858], [6.009, 8.004, -11.525], [2.007, 8.004, -11.525], [2.007, 4.002, -11.525], [6.009, 4.002, -11.525], [6.005, 2.001, -9.914], [2.003, 2.001, -9.914], [2.003, 6.003, -9.914], [6.005, 6.003, -9.914], [4.004, 6.004, -8.364], [4.004, 2.002, -8.364], [0.002, 6.004, -8.364], [0.002, 2.002, -8.364], [0.002, 0.001, -7.043], [0.002, 4.003, -7.043], [4.004, 8.005, -7.043], [4.004, 4.003, -7.044], [6.005, 0.0, -5.728], [6.005, 4.002, -5.728], [2.003, 8.004, -5.728], [2.003, 4.002, -5.728], [6.003, 6.003, -4.164], [6.003, 2.001, -4.164], [2.001, 6.003, -4.164], [2.001, 2.001, -4.164], [8.004, 6.003, -2.616], [0.0, 2.001, -2.616], [4.002, 6.003, -2.616], [4.002, 2.001, -2.616], [0.0, 0.0, -1.308], [0.0, 4.002, -1.308], [4.002, 8.004, -1.308], [4.002, 4.002, -1.308], [6.003, 0.0, 0.0], [6.003, 4.002, 0.0], [2.001, 8.004, 0.0], [2.001, 4.002, 0.0], [6.003, 6.003, 1.549], [6.003, 2.001, 1.549], [2.001, 6.003, 1.549], [2.001, 2.001, 1.549], [8.004, 6.003, 3.098], [0.0, 2.001, 3.098], [4.002, 6.003, 3.098], [4.002, 2.001, 3.098], [0.0, 0.0, 4.406], [0.0, 4.002, 4.406], [4.002, 8.004, 4.406], [4.002, 4.002, 4.406], [6.001, -0.004, 5.714], [6.002, 3.998, 5.72], [2.003, 8.0, 5.714], [2.002, 3.998, 5.72], [2.007, 6.002, 7.281], [5.995, 6.002, 7.281], [5.995, 1.993, 7.281], [2.007, 1.993, 7.281], [8.003, 6.013, 8.821], [8.003, 1.974, 8.821], [4.001, 6.005, 8.844], [4.001, 1.982, 8.844], [-0.0, 3.993, 10.091], [4.002, 3.993, 10.135], [0.0, 7.995, 10.173], [4.002, 7.995, 10.184], [6.05, 3.989, 11.44], [1.954, 3.99, 11.439], [1.999, 7.991, 11.482], [6.005, 7.991, 11.481], [4.003, 3.986, 12.833], [1.932, 5.996, 13.091], [1.933, 1.98, 13.091], [6.071, 5.997, 13.091], [6.07, 1.979, 13.091], [4.002, 5.998, 15.01], [4.002, 1.972, 15.011], [-0.0, 1.976, 15.022], [-0.0, 5.995, 15.023], [1.999, 3.985, 15.044], [6.009, 7.987, 15.047], [6.004, 3.985, 15.044], [1.994, 7.988, 15.047], [4.003, 3.984, 16.891], [4.002, 7.987, 16.884], [-0.0, 3.985, 16.888], [8.004, 7.986, 16.905], [2.0, 1.986, 16.899], [6.004, 1.985, 16.899], [2.001, 5.984, 16.899], [6.003, 5.984, 16.899], [4.002, 5.982, 18.87], [4.002, 1.986, 18.87], [-0.0, 5.984, 18.871], [-0.0, 1.984, 18.871], [6.002, 7.986, 18.87], [6.001, 3.984, 18.875], [2.002, 7.986, 18.869], [2.003, 3.984, 18.875], [4.002, 7.985, 20.837], [4.002, 3.983, 20.839], [0.0, 7.985, 20.836], [-0.0, 3.983, 20.838], [2.002, 1.983, 20.79], [2.002, 5.984, 20.79], [6.002, 1.983, 20.79], [6.002, 5.984, 20.79], [2.001, 7.985, 22.793], [2.001, 3.983, 22.793], [6.003, 7.985, 22.793], [6.004, 3.983, 22.793], [4.002, 1.981, 22.803], [4.002, 5.985, 22.803], [0.0, 1.981, 22.803], [0.0, 5.985, 22.803]]}}, {"contact_face": "(001)", "contact_strains_percent": [2.6, 2.6], "area_angstrom2": 80.1, "formula": "Ga20In25Nb15P44Pd57", "electron_barrier_eV": 0.99, "hole_barrier_eV": 0.74, "interface_energy_J_per_m2": 0.49, "rough_electron_barriers_at_the_semiconductors_upper_and_lower_faces_from_the_field_in_its_middle_eV": [1.05, 0.93], "k_mesh": [4, 4, 1], "largest_force_eV_per_angstrom": 0.081, "relaxation_settled": true, "thickest_mixed_layer_angstrom": 2.9, "contact_atoms": 72, "contact_atoms_over_3.6_angstrom_from_the_semiconductors": 37, "structure_from_the_learned_potential": {"lattice_angstrom": [[4.002, 8.004, 0.0], [-8.004, 4.002, 0.0], [1.504, 4.169, 39.2]], "species": ["Nb", "Nb", "Nb", "Pd", "Nb", "Pd", "Pd", "Pd", "Pd", "Nb", "P", "P", "P", "Pd", "Pd", "Pd", "Pd", "Pd", "Pd", "Pd", "P", "Pd", "Pd", "Pd", "Pd", "In", "In", "In", "In", "In", "P", "P", "P", "P", "P", "Ga", "Ga", "Ga", "Ga", "Ga", "P", "P", "P", "P", "P", "In", "In", "In", "In", "In", "P", "P", "P", "P", "P", "Ga", "Ga", "Ga", "Ga", "Ga", "P", "P", "P", "P", "P", "In", "In", "In", "In", "In", "P", "P", "P", "P", "P", "Ga", "Ga", "Ga", "Ga", "Ga", "P", "P", "P", "P", "P", "In", "In", "In", "In", "In", "P", "P", "P", "P", "P", "Ga", "Ga", "Ga", "Ga", "Ga", "P", "P", "P", "P", "P", "In", "In", "In", "In", "In", "Pd", "Pd", "Pd", "Pd", "Pd", "Pd", "Pd", "Pd", "Pd", "Pd", "Pd", "Nb", "Pd", "Pd", "Nb", "Pd", "Nb", "Pd", "Nb", "Nb", "Pd", "Pd", "Pd", "Pd", "Pd", "Pd", "Pd", "Pd", "Pd", "Pd", "Pd", "Pd", "Pd", "Pd", "Pd", "Pd", "Nb", "Nb", "Nb", "Nb", "Nb", "Pd", "Pd", "Pd", "Pd", "Pd", "Pd", "Pd", "Pd", "Pd", "Pd"], "cartesian_positions_angstrom": [[-1.139, 6.544, -14.385], [-4.284, 4.146, -14.406], [-3.444, 9.754, -14.396], [-7.032, 4.692, -14.362], [-1.948, 1.043, -14.405], [1.625, 6.242, -14.282], [-1.504, 3.775, -14.279], [-3.806, 7.109, -14.29], [-0.828, 9.516, -14.311], [1.304, 3.477, -14.3], [3.45, 7.454, -12.994], [-5.345, 5.869, -12.895], [0.293, 7.952, -12.886], [-2.759, 5.37, -12.438], [-5.016, 8.811, -12.437], [-0.429, 2.011, -12.393], [0.103, 4.926, -12.356], [-3.217, 2.51, -12.351], [-5.984, 3.147, -12.307], [-2.179, 8.171, -12.206], [-1.602, 3.757, -11.149], [-4.683, 6.767, -10.74], [-4.387, 11.212, -10.727], [0.404, 7.261, -10.691], [0.49, 3.243, -10.098], [-1.885, 9.678, -10.011], [-6.255, 4.811, -10.039], [-2.045, 6.326, -9.919], [2.088, 5.252, -9.858], [-1.993, 1.278, -9.805], [-4.116, 6.028, -8.448], [-3.923, 9.998, -8.362], [0.031, 6.104, -8.37], [0.012, 9.981, -8.337], [-0.025, 1.897, -8.233], [-3.97, 4.019, -7.11], [-4.037, 7.971, -7.047], [0.045, -0.095, -6.933], [-0.013, 4.014, -7.066], [-0.001, 8.041, -6.969], [-5.938, 3.994, -5.708], [1.983, 4.008, -5.732], [2.012, 7.999, -5.689], [-2.006, 4.019, -5.744], [-2.028, 7.997, -5.714], [-2.001, 10.005, -4.164], [-6.003, 6.003, -4.164], [2.001, 6.003, -4.164], [-2.001, 2.001, -4.164], [-2.001, 6.003, -4.164], [0.0, 10.005, -2.616], [-4.002, 6.003, -2.616], [-4.002, 10.005, -2.616], [0.0, 2.001, -2.616], [0.0, 6.003, -2.616], [-4.002, 4.002, -1.308], [-4.002, 8.004, -1.308], [0.0, 0.0, -1.308], [0.0, 4.002, -1.308], [0.0, 8.004, -1.308], [-6.003, 4.002, 0.0], [2.001, 4.002, 0.0], [2.001, 8.004, 0.0], [-2.001, 4.002, 0.0], [-2.001, 8.004, 0.0], [-2.001, 10.005, 1.549], [-6.003, 6.003, 1.549], [2.001, 6.003, 1.549], [-2.001, 2.001, 1.549], [-2.001, 6.003, 1.549], [0.0, 10.005, 3.098], [-4.002, 6.003, 3.098], [-4.002, 10.005, 3.098], [0.0, 2.001, 3.098], [0.0, 6.003, 3.098], [-4.002, 4.002, 4.406], [-4.002, 8.004, 4.406], [0.0, 0.0, 4.406], [0.0, 4.002, 4.406], [0.0, 8.004, 4.406], [-6.003, 4.0, 5.716], [2.002, 3.993, 5.716], [2.003, 7.996, 5.704], [-2.001, 3.997, 5.709], [-2.002, 8.002, 5.704], [-2.015, 1.991, 7.253], [-1.991, 6.005, 7.252], [-2.004, 9.999, 7.26], [1.999, 6.0, 7.26], [-6.007, 5.998, 7.28], [-3.978, 5.952, 8.807], [-0.029, 2.032, 8.81], [-4.005, 9.996, 8.809], [0.004, 6.045, 8.813], [-0.008, 9.946, 8.813], [-0.007, 0.017, 10.087], [-3.995, 7.966, 10.083], [-3.982, 3.917, 10.1], [-0.021, 4.069, 10.099], [-0.002, 7.995, 10.198], [-6.005, 7.958, 11.352], [-6.0, 4.014, 11.355], [-2.0, 3.986, 11.454], [-2.023, 7.942, 11.528], [2.018, 8.03, 11.532], [-2.359, 10.088, 12.918], [2.364, 5.88, 12.919], [-5.994, 5.986, 13.003], [-1.318, 2.084, 13.031], [-2.68, 5.887, 13.034], [0.006, 7.992, 13.097], [-4.365, 7.186, 14.985], [0.371, 0.803, 14.983], [0.806, 3.607, 15.016], [-4.795, 4.382, 15.021], [-3.996, 9.995, 15.064], [-1.996, 3.993, 15.068], [-1.513, 6.831, 15.205], [1.17, 6.435, 15.209], [-1.16, 9.554, 15.213], [1.523, 9.158, 15.206], [-6.0, 5.996, 16.877], [-6.423, 3.238, 16.916], [-5.577, 8.75, 16.916], [-0.407, 5.153, 16.987], [-3.207, 5.604, 16.947], [-3.58, 2.835, 16.988], [-0.785, 2.385, 16.942], [2.826, 7.589, 16.992], [-2.816, 8.402, 16.997], [0.005, 7.991, 17.1], [-1.992, 3.991, 18.956], [-4.415, 7.19, 18.944], [1.226, 6.361, 18.957], [-1.217, 9.627, 18.95], [-7.586, 4.802, 18.939], [-1.612, 6.777, 18.971], [-3.999, 10.0, 18.936], [-2.371, 1.206, 18.962], [-4.803, 4.411, 18.935], [0.812, 3.578, 18.936], [-0.38, 5.177, 20.92], [-2.808, 8.404, 20.896], [2.819, 7.602, 20.907], [-3.602, 2.78, 20.9], [-6.013, 5.989, 20.921], [-5.596, 8.803, 20.932], [0.015, 7.992, 20.893], [-6.402, 3.208, 20.911], [-0.785, 2.396, 20.934], [-3.211, 5.59, 20.904], [0.799, 3.586, 22.878], [-1.598, 6.79, 22.834], [-3.963, 10.026, 22.858], [-2.404, 1.179, 22.869], [-4.785, 4.367, 22.839], [1.216, 6.419, 22.874], [-1.195, 9.567, 22.864], [-7.608, 4.794, 22.9], [-2.021, 3.992, 22.859], [-4.401, 7.206, 22.84]]}, "structure_relaxed_in_r2scan": {"lattice_angstrom": [[4.002, 8.004, 0.0], [-8.004, 4.002, 0.0], [1.492, 4.136, 39.159]], "species": ["Nb", "Nb", "Nb", "Pd", "Nb", "Pd", "Pd", "Pd", "Pd", "Nb", "P", "P", "P", "Pd", "Pd", "Pd", "Pd", "Pd", "Pd", "Pd", "P", "Pd", "Pd", "Pd", "Pd", "In", "In", "In", "In", "In", "P", "P", "P", "P", "P", "Ga", "Ga", "Ga", "Ga", "Ga", "P", "P", "P", "P", "P", "In", "In", "In", "In", "In", "P", "P", "P", "P", "P", "Ga", "Ga", "Ga", "Ga", "Ga", "P", "P", "P", "P", "P", "In", "In", "In", "In", "In", "P", "P", "P", "P", "P", "Ga", "Ga", "Ga", "Ga", "Ga", "P", "P", "P", "P", "P", "In", "In", "In", "In", "In", "P", "P", "P", "P", "P", "Ga", "Ga", "Ga", "Ga", "Ga", "P", "P", "P", "P", "P", "In", "In", "In", "In", "In", "Pd", "Pd", "Pd", "Pd", "Pd", "Pd", "Pd", "Pd", "Pd", "Pd", "Pd", "Nb", "Pd", "Pd", "Nb", "Pd", "Nb", "Pd", "Nb", "Nb", "Pd", "Pd", "Pd", "Pd", "Pd", "Pd", "Pd", "Pd", "Pd", "Pd", "Pd", "Pd", "Pd", "Pd", "Pd", "Pd", "Nb", "Nb", "Nb", "Nb", "Nb", "Pd", "Pd", "Pd", "Pd", "Pd", "Pd", "Pd", "Pd", "Pd", "Pd"], "cartesian_positions_angstrom": [[-1.152, 6.56, -14.409], [-4.254, 4.175, -14.451], [-3.431, 9.792, -14.393], [-6.998, 4.727, -14.316], [-1.901, 1.096, -14.457], [1.62, 6.336, -14.177], [-1.493, 3.801, -14.299], [-3.818, 7.118, -14.288], [-0.795, 9.535, -14.315], [1.312, 3.552, -14.319], [3.492, 7.496, -12.988], [-5.361, 5.918, -12.939], [0.289, 7.991, -12.906], [-2.78, 5.362, -12.442], [-4.978, 8.824, -12.437], [-0.406, 2.038, -12.409], [0.096, 4.929, -12.356], [-3.172, 2.497, -12.372], [-5.919, 3.142, -12.302], [-2.161, 8.147, -12.207], [-1.594, 3.771, -11.176], [-4.681, 6.751, -10.788], [-4.298, 11.17, -10.739], [0.371, 7.264, -10.725], [0.462, 3.239, -10.066], [-1.876, 9.683, -10.005], [-6.233, 4.813, -9.974], [-2.058, 6.299, -9.922], [2.077, 5.269, -9.88], [-1.987, 1.271, -9.857], [-4.115, 6.008, -8.447], [-3.931, 9.98, -8.356], [0.011, 6.095, -8.376], [0.037, 9.977, -8.342], [-0.052, 1.87, -8.223], [-3.97, 4.006, -7.099], [-4.046, 7.953, -7.057], [0.028, -0.115, -6.931], [-0.036, 3.998, -7.07], [-0.004, 8.028, -6.981], [-5.946, 3.99, -5.711], [1.967, 4.006, -5.741], [2.002, 7.998, -5.685], [-2.013, 4.016, -5.735], [-2.035, 7.996, -5.721], [-2.001, 10.005, -4.164], [-6.003, 6.003, -4.164], [2.001, 6.003, -4.164], [-2.001, 2.001, -4.164], [-2.001, 6.003, -4.164], [0.0, 10.005, -2.616], [-4.002, 6.003, -2.616], [-4.002, 10.005, -2.616], [0.0, 2.001, -2.616], [0.0, 6.003, -2.616], [-4.002, 4.002, -1.308], [-4.002, 8.004, -1.308], [0.0, 0.0, -1.308], [0.0, 4.002, -1.308], [0.0, 8.004, -1.308], [-6.003, 4.002, 0.0], [2.001, 4.002, 0.0], [2.001, 8.004, 0.0], [-2.001, 4.002, 0.0], [-2.001, 8.004, 0.0], [-2.001, 10.005, 1.549], [-6.003, 6.003, 1.549], [2.001, 6.003, 1.549], [-2.001, 2.001, 1.549], [-2.001, 6.003, 1.549], [0.0, 10.005, 3.098], [-4.002, 6.003, 3.098], [-4.002, 10.005, 3.098], [0.0, 2.001, 3.098], [0.0, 6.003, 3.098], [-4.002, 4.002, 4.406], [-4.002, 8.004, 4.406], [0.0, 0.0, 4.406], [0.0, 4.002, 4.406], [0.0, 8.004, 4.406], [-6.003, 4.005, 5.719], [2.002, 3.993, 5.719], [2.004, 7.997, 5.706], [-2.001, 4.0, 5.712], [-2.003, 8.006, 5.706], [-2.015, 1.991, 7.256], [-1.985, 6.007, 7.256], [-2.008, 10.002, 7.265], [2.01, 5.999, 7.264], [-6.003, 6.0, 7.29], [-3.968, 5.957, 8.815], [-0.032, 2.034, 8.817], [-4.001, 9.999, 8.828], [0.015, 6.046, 8.815], [-0.012, 9.949, 8.815], [-0.01, 0.023, 10.108], [-3.988, 7.966, 10.105], [-3.984, 3.92, 10.103], [-0.015, 4.07, 10.102], [0.003, 7.997, 10.205], [-6.006, 7.946, 11.356], [-5.995, 4.041, 11.358], [-1.999, 3.994, 11.438], [-2.01, 7.94, 11.55], [2.015, 8.048, 11.553], [-2.366, 10.119, 12.931], [2.374, 5.865, 12.932], [-5.998, 5.994, 13.031], [-1.35, 2.134, 13.078], [-2.647, 5.852, 13.079], [0.005, 7.997, 13.155], [-4.362, 7.185, 15.011], [0.371, 0.801, 15.008], [0.807, 3.609, 15.033], [-4.796, 4.381, 15.037], [-3.996, 9.996, 15.074], [-1.996, 3.995, 15.105], [-1.503, 6.832, 15.205], [1.166, 6.424, 15.205], [-1.157, 9.57, 15.208], [1.511, 9.161, 15.204], [-5.998, 5.998, 16.904], [-6.426, 3.246, 16.924], [-5.57, 8.745, 16.924], [-0.379, 5.163, 17.006], [-3.205, 5.604, 16.948], [-3.605, 2.828, 17.004], [-0.781, 2.385, 16.941], [2.807, 7.57, 16.998], [-2.796, 8.422, 17.006], [0.005, 7.995, 17.096], [-1.99, 3.993, 18.935], [-4.41, 7.185, 18.928], [1.23, 6.365, 18.953], [-1.22, 9.628, 18.947], [-7.587, 4.808, 18.926], [-1.609, 6.781, 18.961], [-4.0, 10.002, 18.93], [-2.37, 1.205, 18.95], [-4.802, 4.411, 18.927], [0.811, 3.575, 18.93], [-0.378, 5.175, 20.9], [-2.818, 8.403, 20.872], [2.825, 7.613, 20.886], [-3.596, 2.782, 20.876], [-6.006, 5.985, 20.898], [-5.589, 8.793, 20.907], [0.022, 7.998, 20.857], [-6.415, 3.209, 20.896], [-0.781, 2.404, 20.912], [-3.205, 5.58, 20.88], [0.808, 3.592, 22.853], [-1.592, 6.79, 22.789], [-3.984, 10.023, 22.837], [-2.396, 1.2, 22.838], [-4.8, 4.358, 22.801], [1.232, 6.423, 22.83], [-1.2, 9.565, 22.811], [-7.618, 4.814, 22.879], [-2.017, 3.984, 22.839], [-4.392, 7.192, 22.809]]}}], "notes_on_the_results": {"notes": ["in cell 1 the two interfaces together are rich in the semiconductor's anions, as the search could choose among a face's endings and add atoms; a real contact with fewer to draw on could have another barrier", "in 1 of its 3 cells the two crystals have mixed, so the interface isn't abrupt: the barrier there is that of the mixed layer found, and not of the contact's own crystal and face, and the interface energy includes the heat of that reaction, as far as this thin cell and short search let it go", "the search could add or remove atoms at the chemical potentials given, as if from a reservoir, and the interface energy includes what that gained; had the two crystals been their only source, with pure elements left over or the alloy's proportions shifted, the same cells would give 0.71 J/m², or less if those elements reacted in turn", "along (001) this ordered alloy is a stack of pure planes, and the search tried only three of each face's four endings, so which parent compound's layer meets the contact, and a surplus of up to a plane, may come from that limit or from only a slight preference"]}, "run_times": ["structure search with the learned potential PET-MAD, 4 runs (114 to 161 atoms): 743 to 1,573 s each on 16 vCPUs (AMD EPYC).", "r²SCAN relaxation in our DFT code, 3 runs (124 to 161 atoms): 123 to 216 s each on 16 vCPUs (AMD EPYC, Intel Xeon).", "r²SCAN single point in our DFT code (124 atoms): 540 s on 16 vCPUs (AMD EPYC).", "r²SCAN single point in our DFT code (129 atoms): 274 s on 16 vCPUs (AMD EPYC).", "r²SCAN single point in our DFT code (161 atoms): 183 s on 60 vCPUs (AMD EPYC)."]}